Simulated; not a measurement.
{"formula": "Ba2MgIn7", "space_group": "P-4m2", "property": "plasma frequency and Fermi velocity", "method": {"name": "r²SCAN", "program": "The DFT code and BoltzTraP2 26.3.1", "known_error": "In our tests on 28 metals, its plasma frequencies missed the measured ones by 13% in the median and were mostly too high, most of all in the magnets Fe and FeSn, at 1.7 and 2.6 times the measured."}, "notes": ["BoltzTraP2 interpolated the bands from 8151 irreducible k-points. The sums over the Fermi surface are at 300 K, without spin–orbit coupling. The plasma frequency is Drude's, unscreened. All electrons are taken to have one mean free path λ, which isn't calculated. Correlations that make electrons heavier are left out."], "structure": {"cell": {"a": 4.91, "c": 12.354}, "sites": [["Ba", "2g", 0, 0.5, 0.2531], ["Mg", "1a", 0, 0, 0], ["In", "1b", 0.5, 0.5, 0], ["In", "1c", 0.5, 0.5, 0.5], ["In", "1d", 0, 0, 0.5], ["In", "2g", 0, 0.5, 0.6359], ["In", "2g", 0, 0.5, 0.8661]], "relaxed_in": "r²SCAN", "starting_structure": "a calculated one from the Alexandria database"}, "values": {"plasma_frequency_eV": 3.69, "rms_fermi_velocity_1e5_m_per_s": 7.68, "resistivity_times_mean_free_path_1e-16_ohm_m2": 29.4, "lowest_plasma_frequency_eV": 2.13, "highest_plasma_frequency_eV": 4.26, "resistivity_times_mean_free_path_along_best_axis_1e-16_ohm_m2": 22.8, "resistivity_times_mean_free_path_along_worst_axis_1e-16_ohm_m2": 69.8}, "ground_state": {"method": "r²SCAN", "program": "dft", "energy_above_hull_meV_per_atom": 2, "magnetic_order": "none"}, "notes_on_the_results": {"notes": ["The plasma frequency is 4.26 eV in the ab plane and 2.13 along c, with a root mean square of 3.69. On their own k-mesh, these sums have 0.26 states per eV and atom at the Fermi level.", "The resistivity times λ is 22.8 × 10⁻¹⁶ Ω m² in the ab plane and 69.8 along c, with a harmonic mean of 29.4."]}, "run_times": {"this_property": ["r²SCAN single point with band energies (10 atoms, 144 k-points, bands at 40 k-points): 36 s on 4 vCPUs (AMD EPYC).", "r²SCAN single point with band energies, 16 runs (10 atoms, 144 k-points): from 18 s (bands at 84 k-points) to 3.9 min (bands at 1,520 k-points) on 16 vCPUs (AMD EPYC), summing to 24 min.", "BoltzTraP2, band interpolation and Boltzmann transport, 6 runs (10 atoms, 6 bands): from 3 s (40 irreducible k-points) to 81 s (3,040 irreducible k-points) on 4 vCPUs, summing to 1.8 min.", "BoltzTraP2, band interpolation and Boltzmann transport (10 atoms, 6 bands, 8,151 irreducible k-points): 5.3 min on 32 vCPUs (Intel Xeon).", "Together these used 9.5 vCPU-hours."]}}